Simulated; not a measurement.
{"formula": "AsSeS", "space_group": "P2_1", "property": "Seebeck coefficient against doping and temperature", "of": {"carriers": "electrons"}, "method": {"name": "Boltzmann equation at a constant relaxation time, on r²SCAN's bands with spin–orbit coupling and without rVV10", "program": "The DFT code and BoltzTraP2 26.3.1", "known_error": "In our only tests with gaps over 1 eV in r²SCAN, on three oxides and TiCoSb, whose gaps reach 2.2 eV, it fell short of all 14 measured coefficients, typically by a third."}, "notes": ["BoltzTraP2 interpolated the bands from 416 k-points that symmetry leaves distinct, and misses further points near the edges by about 2 meV.", "Each mass is that of one parabolic band with as many electrons and the same conductivity or Seebeck coefficient.", "The values without an axis are for grains of all orientations side by side. In so low a symmetry the axes are the conductivity's principal ones, which are found anew at each doping and temperature.", "While one sign of carrier conducts, the coefficient depends on how the relaxation time changes with energy, and not on its length. The second set of values has scattering in proportion to the density of states, which in doped crystals missed measurements by more, nearly always falling short, and sometimes had the wrong sign.", "The highest power factor is sought among the dopings of 10¹⁷ to 10²¹ per cm³ that give the coefficient the carriers' own sign, and leave the Fermi level within 0.5 eV of the gap.", "Doping only moves the Fermi level in the static crystal's bands, which is crude at 10²¹ per cm³. Phonon drag and polarons are left out, and whether the crystal can be so doped or so heated isn't calculated.", "The remaining notes are on the crystal's structure and ground state.", "The gap in r²SCAN+rVV10 is typically 20 to 30% too narrow, by our tests."], "caution": "Some of these results are doubtful; see the notes after them.", "structure": {"cell": {"a": 6.556, "b": 7.584, "c": 6.626, "beta": 103.28}, "sites": [["As", "2a", 0.2211, 0, 0.3052], ["As", "2a", 0.2375, 0.5078, 0.1132], ["Se", "2a", 0.1043, 0.4035, 0.6061], ["Se", "2a", 0.3041, 0.6287, 0.7955], ["S", "2a", 0.1144, 0.0592, 0.9633], ["S", "2a", 0.3796, 0.7331, 0.324]], "relaxed_in": "r²SCAN+rVV10", "starting_structure": "a calculated one from the Alexandria database"}, "values": {"net_doping_per_cm3": [1e+18, 1e+19, 1e+20, 1e+21], "seebeck_coefficient_microvolt_per_K": {"300 K": [-583, -386, -198, -54], "600 K": [-672, -474, -278, -106], "900 K": [-711, -524, -327, -142]}, "seebeck_coefficient_with_scattering_by_density_of_states_microvolt_per_K": {"300 K": [-505, -310, -139, -5], "600 K": [-608, -410, -217, -45], "900 K": [-647, -464, -267, -83]}, "seebeck_coefficient_by_axis_microvolt_per_K": {"best conducting": {"300 K": [-582, -386, -200, -59], "600 K": [-676, -477, -282, -105], "900 K": [-703, -523, -326, -136]}, "second": {"300 K": [-582, -385, -196, -45], "600 K": [-664, -466, -270, -97], "900 K": [-708, -517, -320, -138]}, "third": {"300 K": [-583, -386, -198, -58], "600 K": [-677, -479, -284, -120], "900 K": [-729, -536, -339, -158]}}, "conductivity_over_relaxation_time_1e18_per_ohm_m_s": {"300 K": [0.031, 0.31, 3.0, 20], "600 K": [0.023, 0.23, 2.3, 17], "900 K": [0.018, 0.17, 1.7, 14]}, "conductivity_over_relaxation_time_by_axis_1e18_per_ohm_m_s": {"best conducting": {"300 K": [0.039, 0.39, 3.7, 27], "600 K": [0.03, 0.3, 2.9, 22], "900 K": [0.023, 0.22, 2.2, 18]}, "second": {"300 K": [0.033, 0.32, 3.1, 19], "600 K": [0.024, 0.24, 2.3, 16], "900 K": [0.017, 0.17, 1.6, 13]}, "third": {"300 K": [0.022, 0.22, 2.1, 14], "600 K": [0.017, 0.17, 1.6, 13], "900 K": [0.013, 0.13, 1.3, 11]}}, "undoped_seebeck_coefficient_microvolt_per_K": {"900 K": 18}, "undoped_seebeck_coefficient_with_scattering_by_density_of_states_microvolt_per_K": {"900 K": 145}, "undoped_seebeck_coefficient_by_axis_microvolt_per_K": {"best conducting": {"900 K": 256}, "second": {"900 K": -271}, "third": {"900 K": -351}}, "undoped_conductivity_over_relaxation_time_1e18_per_ohm_m_s": {"900 K": 0.0027}, "undoped_conductivity_over_relaxation_time_by_axis_1e18_per_ohm_m_s": {"best conducting": {"900 K": 0.0047}, "second": {"900 K": 0.002}, "third": {"900 K": 0.0015}}, "undoped_carriers_of_each_sign_per_cm3": {"900 K": 7.6e+16}, "fermi_level_above_the_conduction_band_bottom_eV": {"300 K": [-0.11, -0.05, 0.02, 0.15], "600 K": [-0.28, -0.16, -0.04, 0.12], "900 K": [-0.48, -0.31, -0.12, 0.09]}, "conductivity_mass_in_electron_masses": {"300 K": [0.9, 0.91, 0.95, 1.4], "600 K": [1.2, 1.2, 1.2, 1.7], "900 K": [1.6, 1.6, 1.7, 2.1]}, "seebeck_mass_in_electron_masses": {"300 K": [2.0, 2.0, 2.0, 1.8], "600 K": [2.0, 2.0, 2.0, 1.9], "900 K": [2.0, 2.0, 2.0, 1.9]}, "highest_power_factor_over_relaxation_time_1e10_W_per_m_K2_s": {"300 K": 12, "600 K": 23, "900 K": 29}, "doping_at_that_power_factor_per_cm3": {"300 K": 2e+20, "600 K": 4e+20, "900 K": 6e+20}, "seebeck_coefficient_at_that_power_factor_microvolt_per_K": {"300 K": -160, "600 K": -172, "900 K": -180}, "gap_of_these_bands_eV": 1.34}, "ground_state": {"method": "r²SCAN+rVV10", "program": "dft", "energy_above_hull_meV_per_atom": 82, "magnetic_order": "none"}, "notes_on_the_results": {"notes": ["The undoped crystal's own electrons and holes change the coefficient by 10 μV/K or more up to 10¹⁸ per cm³ at 900 K, and the second set's often at heavier doping and lower temperature too. Those values hang on the gap, and on giving electrons and holes the same relaxation time. r²SCAN usually makes a gap too narrow. HSE06 gives these bands a gap of 1.90 eV.", "The bands have a gap of 1.34 eV, against a gap of 1.39 eV without spin–orbit coupling.", "Within 0.3 eV of their bottom, the conduction bands have minima at a point near k = (0.4, 0.23, 0.35) (4 valleys, in one spin–orbit branch), at the zone-boundary point k = (0.5, 0, −0.5) (one valley, 0.01 eV higher), at a point near k = (0.4, 0.25, 0.35) (4 valleys, in one spin–orbit branch, 0.03 eV higher), at a point near k = (0.53, 0, −0.37) (2 valleys, in one spin–orbit branch, 0.17 eV higher) and further off at other points. Here k is in the reciprocal axes of the conventional cell. Valleys with a barrier of under 15 meV between them count as one. Where the coupling parts the spins, a valley that is named for a point may lie beside it.", "The undoped values hang on the gap, and the coefficient above all on the assumption that electrons and holes have the same relaxation time. At 900 K they hold only for a perfect crystal, since a real one's defects can outnumber so few carriers. At 300 and 600 K the gap is too wide for the sums to give them.", "The remaining notes are on the crystal's structure and ground state.", "The crystal's relaxation moved far from the starting structure."]}, "run_times": {"this_property": ["r²SCAN single point, 2 runs (12 atoms): 13 s (36 k-points) and 33 s (126 k-points) on 4 vCPUs (AMD EPYC).", "r²SCAN single point with band energies (12 atoms, 36 k-points, bands at 77 k-points): 13 s on 16 vCPUs (AMD EPYC).", "r²SCAN single point with band energies, 2 runs (12 atoms, 36 k-points): 19 s (bands at 38 k-points) and 21 s (bands at 39 k-points) on 4 vCPUs (AMD EPYC).", "r²SCAN+SOC single point with band energies, 3 runs (12 atoms, 36 k-points): from 37 s (bands at 44 k-points) to 2.0 min (bands at 219 k-points) on 16 vCPUs (AMD EPYC), summing to 4.4 min.", "BoltzTraP2, band interpolation and Boltzmann transport (12 atoms, 20 bands, 416 irreducible k-points): 6 s on 4 vCPUs (AMD EPYC).", "BoltzTraP2, band interpolation and search for valleys (12 atoms, 20 bands, 416 irreducible k-points): 3 s on 4 vCPUs (AMD EPYC).", "Together these used 80 vCPU-minutes."]}}